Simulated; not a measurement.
{"formula": "RbAuGeSe3", "space_group": "C2/m", "property": "orbital make-up of the electronic states", "method": {"name": "r²SCAN+rVV10, with Löwdin's projections of the states", "program": "our DFT code", "known_error": "In our tests on 61 crystals, our DFT code and VASP agreed within 0.05 eV on a centre and 1 point on a share nine times in ten, but another choice of orbitals often changes a share by 10 to 60% of itself, and typically moves a centre by 0.1 eV, or by 0.3 for an early metal's d and 0.7 for a metal's p."}, "notes": ["Our DFT code projects the states on free atoms' orbitals, made orthogonal by Löwdin's method, and our own script averages over energy, so counts and shares are approximate.", "A shell's centre is the mean energy of the middle 80% of its filled states, over all its element's atoms, and its marks are the means around their 10% and 90% points. Its count includes its share of the bonds, so a formally empty shell has one too.", "Energies are from the valence-band top, and states are counted down to −12 eV, or −17 for Rb 4p, Ge 4s, Ge 4p and Se 4p. A shell may have gaps between its marks, so its centre is a mean and needn't be a level. Weight in a distant band can pull a mark far out, and the centre too.", "The shares of the highest filled and the lowest empty state are means over any states that are degenerate with them. Those within 0.3 eV can differ, since a flatter band nearby can outweigh that state.", "The rest of the states lies in shells that aren't named, such as most elements' outer s, or in no orbital, as between the atoms. Most metals' empty p shells aren't projected on, so their neighbours' counts and shares take in part of that weight.", "These states are calculated without spin–orbit coupling, which would split Au 5d, Rb 4p and Se 4p.", "The remaining notes are on the crystal's structure and ground state.", "The gap in r²SCAN+rVV10 is typically 20 to 30% too narrow, by our tests."], "values": {"filled_shells": {"Rb 4p": {"electrons_per_atom": 6.0, "centre_eV": -10.86, "lower_mark_eV": -10.9, "upper_mark_eV": -10.8}, "Au 5d": {"electrons_per_atom": 9.6, "centre_eV": -3.09, "lower_mark_eV": -4.6, "upper_mark_eV": -1.7}, "Ge 4s": {"electrons_per_atom": 1.3, "centre_eV": -9.52, "lower_mark_eV": -14.5, "upper_mark_eV": -6.3}, "Ge 4p": {"electrons_per_atom": 2.3, "centre_eV": null, "lower_mark_eV": null, "upper_mark_eV": -2.2}, "Se 4p": {"electrons_per_atom": 4.6, "centre_eV": -2.42, "lower_mark_eV": -5.6, "upper_mark_eV": -0.6}}, "shares_within_0.3_eV_of_the_valence_band_top_percent": {"Se 4p": 83, "Au 5d": 12, "Ge 4p": 1, "the rest": 4}, "shares_within_0.3_eV_of_the_conduction_band_bottom_percent": {"Se 4p": 54, "Ge 4s": 29, "Ge 4p": 4, "Au 5d": 1, "the rest": 13}, "shares_of_the_highest_filled_state_percent": {"Se 4p": 82, "Au 5d": 12, "the rest": 5}, "shares_of_the_lowest_empty_state_percent": {"Se 4p": 53, "Ge 4s": 29, "Ge 4p": 2, "Au 5d": 1, "the rest": 16}}, "structure": {"cell": {"a": 13.469, "b": 7.494, "c": 7.622, "beta": 108.54}, "sites": [["Rb", "4i", 0.1471, 0, 0.7394], ["Au", "4g", 0, 0.2184, 0], ["Ge", "4i", 0.4236, 0, 0.6193], ["Se", "4i", 0.3892, 0, 0.2887], ["Se", "8j", 0.1372, 0.2311, 0.2955]], "relaxed_in": "r²SCAN+rVV10", "starting_structure": "a calculated one from the Alexandria database"}, "ground_state": {"method": "r²SCAN+rVV10", "program": "our DFT code", "energy_above_hull_meV_per_atom": 14, "magnetic_order": "none"}, "notes_on_the_results": {"notes": ["Part of Ge 4p lies far down, among the s bands, which pull its lower mark down to −13.0 eV, and can pull its centre too, which comes out at −5.67 eV, so neither is given as a value.", "The highest energy at which Rb 4p holds most of the states is −10.77 eV, and the next band begins 2.25 eV above that."]}, "run_times": {"this_property": ["Our DFT code, r²SCAN+rVV10 single point with density of states (12 atoms, 4×4×4 k-mesh, 648-point k-mesh for the density of states): 53 s on 16 vCPUs (Intel Xeon)."]}}